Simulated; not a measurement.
{"formula": "Tl4Pa3NbO12", "space_group": "Im-3m", "property": "electric field gradients and quadrupole couplings", "method": {"name": "r²SCAN", "program": "dft", "known_error": "In our tests on 74 crystals, 83 quadrupole couplings of various elements lay typically 10% from the measured ones, and within 25% four times in five, though small ones can be far off."}, "notes": ["The gradients are for atoms at rest. Vzz is the tensor's principal value of largest size. A coupling is the size of eQVzz/h, for the isotope's tabulated quadrupole moment Q (Stone, IAEA, INDC(NDS)-0833, 2021). A site's number counts its element's sites in the structure's order. The gradients are calculated with harder PAW data than usual, which can change the gradients at elements other than Pa by about a tenth.", "Spin–orbit coupling is left out, which can move the gradients at and beside Tl and Pa. In our tests it moved some heavy elements' by next to nothing, and Bi's in Bi₂Se₃ by over half.", "The remaining notes are on the crystal's structure and ground state.", "Few compounds of Pa have been made, so a missing competing phase is likelier than usual.", "Where empty 5f levels set the gap, that in r²SCAN can be far narrower than a hybrid functional's, and we haven't tested it against measurement.", "With spin–orbit coupling a gap in r²SCAN is usually too narrow, so it needn't be nearer the real one than the gap without."], "values": {"sites": {"Tl": {"Vzz_1e21_V_per_m2": -2.69, "asymmetry": 0.0}, "Pa": {"Vzz_1e21_V_per_m2": 11.1, "asymmetry": 0.0, "Vzz_axis": "along ⟨100⟩ (towards a neighbouring O)"}, "Nb": {"Vzz_1e21_V_per_m2": 0.0}, "O1": {"Vzz_1e21_V_per_m2": -0.22, "asymmetry": 0.0, "isotope": "17O", "quadrupole_coupling_size_MHz": 0.135, "highest_NQR_line_MHz": 0.041}, "O2": {"Vzz_1e21_V_per_m2": 0.72, "asymmetry": 0.0, "isotope": "17O", "quadrupole_coupling_size_MHz": 0.447, "highest_NQR_line_MHz": 0.134}}}, "structure": {"cell": {"a": 8.592}, "sites": [["Tl", "8c", 0.25, 0.25, 0.25], ["Pa", "6b", 0, 0.5, 0.5], ["Nb", "2a", 0, 0, 0], ["O", "12d", 0.25, 0, 0.5], ["O", "12e", 0.237, 0, 0]], "relaxed_in": "r²SCAN", "starting_structure": "a calculated one from the Alexandria database"}, "ground_state": {"method": "r²SCAN", "program": "dft", "energy_above_hull_meV_per_atom": 32, "magnetic_order": "none"}, "notes_on_the_results": {"notes": ["Among the atoms of Pa, Vzz lies along 3 different directions."]}, "run_times": {"this_property": ["r²SCAN single point with electric field gradients (20 atoms, 5×5×5 k-mesh, 800 eV cutoff): 65 s on 4 vCPUs (Intel Xeon)."]}}